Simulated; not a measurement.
{"formula": "Ru2MnSn", "space_group": "P4/mmm", "property": "magnetic ground state among collinear orders", "method": {"name": "r²SCAN", "program": "dft", "known_error": "On metals of V to Ni other than oxides and halides in our tests, it told rightly whether a magnet has a net moment or is an antiferromagnet in 82 of 96, made strong magnets' net moments 14% too large on average, and gave moments to 13 of 22 that have no magnetic order. Its competing phases and elements may have used any of our builds. Put on one zero, their energies agreed within 0.13 meV per atom in nine of ten, but about one magnetic run in fifty ended in another state."}, "notes": ["The moments are spins alone, and a site's is that within a sphere whose radius is about 0.4 of its atom's shortest bond.", "The values with spin–orbit coupling rest on a further run, with no atom moved and the spins started along c. All the others leave it out.", "Plain r²SCAN's moments in the antiferromagnetic metals that we tested were about right where the measured ones are large, but 1 to 2 μB too high where those are about 2 μB or less. Plain r²SCAN also gives moments, small or large, to many metals that have no magnetic order."], "caution": "Some of these results are doubtful; see the notes after them.", "values": {"magnetic_order": "antiferromagnetic", "kind_of_order_is_decided_in_this_method": false, "net_moment_μB_per_formula_unit": 0.0, "site_moments_μB": {"Ru": [0.2, -0.2, 0.1, -0.1, 0.0], "Mn": [3.68, -3.68]}, "with_spin_orbit": {"sizes_of_spin_moments_μB": {"Ru": {"from": 0.0, "to": 0.19}, "Mn": 3.67}}, "without_it_on_the_same_k_points": {"sizes_of_spin_moments_μB": {"Ru": {"from": 0.0, "to": 0.2}, "Mn": 3.67}}, "list_of_orders": [{"order": "the ground state's order (spins opposed in none of the Mn–Mn pairs at 3.15 Å and 1/4 at 4.36 Å)", "energy_meV_per_magnetic_atom": -1.4}, {"order": "parallel spins", "energy_meV_per_magnetic_atom": 0}, {"order": "spins opposed in all of the Mn–Mn pairs at 3.15 Å and all at 4.36 Å", "energy_meV_per_magnetic_atom": 7.9}, {"order": "spins opposed in none of the Mn–Mn pairs at 3.15 Å and half at 4.36 Å", "energy_meV_per_magnetic_atom": 16.2}]}, "structure": {"cell": {"a": 4.364, "c": 3.148}, "sites": [["Ru", "2e", 0, 0.5, 0.5], ["Mn", "1a", 0, 0, 0], ["Sn", "1c", 0.5, 0.5, 0]], "relaxed_in": "r²SCAN", "starting_structure": "a calculated one from the Open Quantum Materials Database"}, "ground_state": {"method": "r²SCAN", "program": "dft", "energy_above_hull_meV_per_atom": 52}, "notes_on_the_results": {"notes": ["By their coarse meshes of k-points, the list's energies can be several meV off.", "The crystal lies 52 meV per atom above another structure of this formula, one from the Materials Project in space group Fm-3m.", "The magnetic order is undecided, since the lowest states are too close to rank with confidence. One of them has a net moment of 3.4 μB per formula unit, and the values are for another. Spins are parallel out to 3.15 Å, and opposed in 1/4 of the Mn–Mn pairs at 4.36 Å and in 1/4 at 5.38 Å. The spins form (100) layers 4.4 Å apart, two up and two down.", "This is the lowest state found from ten collinear starts. The list's distances and energies, per Mn, are from rougher runs with fewer k-points, on the structure relaxed from parallel spins. With the two compared states relaxed and with the full k-points, this state lies 0.8 meV per Mn below parallel spins. The list leaves out further states, from +21 up."]}}